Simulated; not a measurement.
{"formula": "SrPtGe", "space_group": "P2_13", "property": "dilute substitutional solute", "of": {"solute": "S"}, "method": {"name": "r²SCAN supercell, relaxed in a fixed cell and corrected for its strain", "program": "dft", "known_error": "In pure non-magnetic metals, plain r²SCAN missed 22 measured heats of solution by 0.13 eV on average and up to 0.5, 32 changes of volume by 0.6 Å³ and up to 3.8, with transition metals' the worst, and 18 bindings with a vacancy by 0.07 eV and up to 0.2, and all three heats at saturation were 0.3 to 0.7 eV too high; no compound was checked."}, "notes": ["One atom of S took the place of one of Ge or Pt or Sr in a supercell of 48 atoms that repeats every 11.5 Å, and the atoms were relaxed in the fixed cell. Each of three unlike sites was calculated.", "The values leave out spin–orbit coupling."], "caution": "Some of these results are doubtful; see the notes after them.", "values": {"replaces": "Ge", "heat_of_solution_from_its_element_eV": -1.59, "chemical_potential_of_the_replaced_atom_for_that_heat_from_its_element_eV": -1.19, "heat_of_solution_at_saturation_eV": 2.11, "change_of_volume_Å3_per_solute_atom": -7.8}, "structure": {"cell": {"a": 6.627}, "sites": [["Sr", "4a", 0.1176, 0.1176, 0.1176], ["Pt", "4a", 0.8336, 0.8336, 0.8336], ["Ge", "4a", 0.4156, 0.4156, 0.4156]], "relaxed_in": "r²SCAN", "starting_structure": "a calculated one from the Materials Project"}, "ground_state": {"method": "r²SCAN", "program": "dft", "energy_above_hull_meV_per_atom": 0, "magnetic_order": "none"}, "notes_on_the_results": {"notes": ["Its heat of solution on Ge is −1.59 eV, counted from orthorhombic S₈ (space group Fddd), so dissolving it gives off heat. That is for the growth of the host that favours the solute most, with a chemical potential, counted from the element at 0 K, of −1.19 eV for Ge, in equilibrium with solid SrPt (structure by analogy). The heat would be −0.23 eV on Pt and 0.90 eV on Sr, in the growth that favours each. So those differences needn't be site preferences. The S prefers the site of Ge to that of Pt by 1.53 eV where the host is grown poorest in Ge, the site of Ge to that of Pt by 1.11 eV where it is poorest in Pt, and the site of Ge to that of Pt by 0.76 eV where it is poorest in Sr. At saturation the heat on Ge is 2.11 eV, with chemical potentials, counted from the elements at 0 K, of −3.24 eV for S and −0.72 eV for Ge, in equilibrium with solid SrS from the Materials Project, solid SrPt₂Ge₂ (structure by analogy) and solid SrPt₂ from the Materials Project. That heat depends on how stable solid SrPt₂Ge₂ really is, for which only a predicted structure was used. The higher the heat at saturation, the less dissolves.", "With the S on Ge, relaxing moves the nearest atoms: 3 Pt by 0.08 Å inwards. The S ends 0.22 Å off the site, and as nearest neighbours has 3 Pt at 2.36 Å. By the cell's stress and the host's bulk modulus, each atom of S would shrink the crystal by 7.8 Å³, or 32% of a mean atom's volume. This state has no moments, and no run started with one on the solute.", "On Pt the S would change the volume by +1.9 Å³, and has 3 Ge at 2.55 Å. On Sr it would change the volume by +2.8 Å³, ends 1.40 Å off the site, and has 1 Ge at 2.35 Å and 1 Pt at 2.48 Å.", "No site between the atoms was calculated. Each cell was relaxed again after the S had been pushed 0.3 Å off its place, so that no symmetry could hold it. That lowered the cell's energy by 1.27 eV for the lone S on Sr, and the results above are for that form. A lower form may still have been missed. Zero-point motion and the entropy of vibrations are left out."]}, "run_times": {"this_property": ["Choice of a supercell: 2 s on 16 vCPUs (AMD EPYC).", "r²SCAN single point, 3 runs (12 atoms, 500 k-points): 26 to 28 s each on 4 vCPUs (AMD EPYC), summing to 82 s.", "r²SCAN single point, 8 runs (48 atoms): from 49 s (3×3×3 k-mesh, spin-polarised) to 4.5 min (5×5×5 k-mesh) on 16 vCPUs (AMD EPYC), summing to 14 min.", "r²SCAN relaxation in a fixed cell, 10 runs (48 atoms, 3×3×3 k-mesh): from 38 s (4 steps) to 3.5 min (10 steps) on 16 vCPUs (AMD EPYC), summing to 14 min.", "Together these used 7.6 vCPU-hours.", "Its runs, timed or not, include those on the perfect crystal, but not any shared ones behind its elements' energies and its competing phases."]}}